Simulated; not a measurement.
{"formula": "Ca2CoWO6", "space_group": "P2_1/c", "property": "phonon spectrum", "method": {"name": "harmonic phonons by finite displacements in r²SCAN+U", "program": "The DFT code for the forces and phonopy 4.13 for the interpolation, with our own scripts for the force constants and sums", "known_error": "In our tests of r²SCAN on magnetic insulators, mostly with a U, the highest optical frequency at Γ, without any longitudinal shift, was typically 1% from the measured one and at worst 35% (17 crystals), and the entropy, which lacks the spins' part, up to 22% too low (4)."}, "notes": ["The force constants are from frozen waves at 8 distinct wavevectors, on a superlattice that is at least 10 Å across.", "The LO–TO splitting is from Born charges and ε∞ found by perturbation theory with PBEsol+U, on the crystal as relaxed in PBEsol+U, with a U of 3.32 eV on Co and 6.2 eV on W, so the longitudinal modes and the highest frequency are less sure than the rest.", "The sums over the modes are given whether or not the crystal survives to each temperature, and leave out anharmonicity, thermal expansion and the spins' part.", "An instability between the calculated wavevectors could be missed, as could a weak one to a uniform strain.", "The Debye temperature is that of a Debye spectrum with the same mean frequency, and can lie far from the usual one, which rests on the sound waves.", "The dispersion's lines are in the reciprocal axes of the conventional cell, and run from Γ up to the wave that doubles the primitive cell. A point with * is interpolated, which is least sure for the lowest branches, and can make a real mode imaginary. At ζ = 0 the longitudinal modes have their shift for that direction.", "Wavevectors q are in the reciprocal axes of the conventional cell.", "The values leave out spin–orbit coupling.", "The remaining notes are on the crystal's structure and ground state.", "In our tests on oxides, the gap in r²SCAN with a U missed measured ones by 0.5 eV on average, and was about as often too wide as too narrow.", "r²SCAN+U can choose the wrong magnetic order, or give one to a crystal that really has none."], "values": {"has_imaginary_modes": false, "highest_frequency_cm-1": 820, "optical_frequencies_at_gamma_cm-1": [86, 102, 136, 143, 152, 156, 166, 169, 172, 175, 185, 195, 201, 201, 216, 216, 218, 221, 230, 234, 245, 247, 257, 258, 262, 272, 288, 298, 299, 311, 315, 317, 325, 333, 350, 359, 407, 408, 423, 427, 456, 461, 469, 471, 486, 573, 576, 581, 584, 587, 595, 598, 602, 614, 727, 808, 820], "frequencies_at_zone_boundary_cm-1": {"q = (0, 0, 1/2)": [67, 67, 75, 75, 123, 123, 135, 135, 162, 162, 176, 176, 188, 188, 196, 196, 202, 202, 213, 213, 220, 220, 241, 241, 258, 258, 263, 263, 287, 287, 298, 298, 314, 314, 330, 330, 357, 357, 381, 381, 439, 439, 457, 457, 465, 465, 475, 475, 578, 578, 582, 582, 590, 590, 604, 604, 742, 742, 816, 816], "q = (0, 1/2, 1/2)": [82, 82, 94, 94, 115, 115, 121, 121, 145, 145, 168, 168, 195, 195, 205, 205, 210, 210, 217, 217, 226, 226, 245, 245, 262, 262, 270, 270, 283, 283, 306, 306, 308, 308, 336, 336, 340, 340, 374, 374, 432, 432, 454, 454, 456, 456, 494, 494, 538, 538, 548, 548, 623, 623, 629, 629, 750, 750, 814, 814], "q = (1/2, 1/2, 1/2)": [82, 82, 89, 89, 132, 132, 140, 140, 144, 144, 154, 154, 162, 162, 186, 186, 188, 188, 199, 199, 225, 225, 240, 240, 256, 256, 271, 271, 292, 292, 310, 310, 315, 315, 354, 354, 397, 397, 406, 406, 408, 408, 436, 436, 465, 465, 492, 492, 584, 584, 588, 588, 592, 592, 615, 615, 724, 724, 809, 809], "q = (1/2, 0, 0)": [83, 87, 92, 106, 114, 119, 120, 122, 131, 151, 161, 179, 180, 190, 198, 198, 198, 204, 218, 222, 225, 230, 232, 248, 258, 258, 259, 268, 269, 281, 290, 306, 321, 323, 326, 331, 352, 358, 367, 372, 422, 428, 449, 451, 459, 467, 500, 504, 529, 542, 548, 555, 616, 620, 626, 634, 743, 748, 816, 816], "q = (0, 1/2, 0)": [84, 84, 95, 95, 114, 114, 136, 136, 158, 158, 168, 168, 175, 175, 183, 183, 194, 194, 227, 227, 232, 232, 238, 238, 269, 269, 272, 272, 281, 281, 296, 296, 329, 329, 338, 338, 358, 358, 376, 376, 429, 429, 441, 441, 475, 475, 483, 483, 548, 548, 579, 579, 604, 604, 627, 627, 742, 742, 813, 813], "q = (1/2, 0, 1/2)": [88, 88, 91, 91, 117, 117, 136, 136, 149, 149, 155, 155, 171, 171, 199, 199, 205, 205, 219, 219, 241, 241, 244, 244, 248, 248, 255, 255, 286, 286, 304, 304, 313, 313, 329, 329, 360, 360, 386, 386, 428, 428, 440, 440, 477, 477, 486, 486, 538, 538, 591, 591, 605, 605, 619, 619, 738, 738, 814, 814], "q = (1/2, 1/2, 0)": [99, 99, 102, 102, 112, 112, 134, 134, 139, 139, 149, 149, 169, 169, 182, 182, 200, 200, 216, 216, 222, 222, 229, 229, 259, 259, 273, 273, 292, 292, 323, 323, 329, 329, 347, 347, 382, 382, 396, 396, 413, 413, 431, 431, 474, 474, 483, 483, 559, 559, 596, 596, 597, 597, 618, 618, 732, 732, 810, 810]}, "dispersion_cm-1": {"(ζ, 0, 0)": {"ζ = 0": [0, 0, 0, 86, 103, 136, 143, 152, 156, 166, 169, 175, 175, 185, 195, 201, 204, 216, 216, 218, 227, 234, 244, 245, 255, 257, 257, 262, 272, 298, 299, 300, 312, 315, 317, 330, 333, 353, 407, 408, 423, 427, 456, 461, 469, 471, 472, 486, 573, 577, 581, 584, 587, 596, 598, 614, 727, 733, 808, 820], "ζ = 1/4*": [61, 68, 88, 101, 109, 120, 136, 136, 147, 163, 165, 167, 181, 182, 186, 187, 201, 207, 215, 218, 226, 237, 242, 247, 260, 263, 263, 267, 271, 287, 307, 307, 309, 312, 323, 326, 350, 360, 382, 394, 421, 424, 448, 452, 468, 476, 488, 489, 542, 555, 568, 581, 604, 608, 609, 616, 739, 743, 810, 818], "ζ = 1/2": [83, 87, 92, 106, 114, 119, 120, 122, 131, 151, 161, 179, 180, 190, 198, 198, 198, 204, 218, 222, 225, 230, 232, 248, 258, 258, 259, 268, 269, 281, 290, 306, 321, 323, 326, 331, 352, 358, 367, 372, 422, 428, 449, 451, 459, 467, 500, 504, 529, 542, 548, 555, 616, 620, 626, 634, 743, 748, 816, 816]}, "(0, ζ, 0)": {"ζ = 0": [0, 0, 0, 86, 102, 136, 143, 152, 156, 166, 171, 172, 175, 185, 201, 201, 203, 216, 217, 218, 221, 230, 234, 247, 257, 257, 258, 262, 274, 288, 298, 299, 311, 315, 325, 329, 350, 359, 391, 408, 423, 427, 451, 456, 469, 471, 471, 486, 573, 576, 584, 587, 595, 598, 602, 614, 727, 730, 808, 820], "ζ = 1/4*": [47, 56, 89, 92, 105, 123, 140, 142, 159, 166, 167, 167, 171, 179, 191, 193, 204, 208, 219, 219, 224, 229, 234, 249, 257, 260, 271, 273, 278, 282, 295, 303, 318, 323, 332, 337, 350, 361, 380, 392, 422, 431, 443, 453, 470, 474, 478, 485, 555, 561, 577, 581, 600, 606, 619, 622, 733, 736, 809, 819], "ζ = 1/2": [84, 84, 95, 95, 114, 114, 136, 136, 158, 158, 168, 168, 175, 175, 183, 183, 194, 194, 227, 227, 232, 232, 238, 238, 269, 269, 272, 272, 281, 281, 296, 296, 329, 329, 338, 338, 358, 358, 376, 376, 429, 429, 441, 441, 475, 475, 483, 483, 548, 548, 579, 579, 604, 604, 627, 627, 742, 742, 813, 813]}, "(0, 0, ζ)": {"ζ = 0": [0, 0, 0, 86, 103, 136, 143, 154, 156, 166, 169, 175, 185, 185, 195, 201, 201, 216, 216, 218, 228, 234, 235, 245, 257, 257, 262, 267, 272, 288, 298, 299, 311, 315, 317, 333, 341, 358, 407, 408, 423, 426, 450, 456, 461, 469, 471, 486, 573, 579, 581, 584, 587, 596, 598, 614, 727, 738, 808, 820], "ζ = 1/4*": [37, 41, 68, 83, 97, 134, 142, 147, 156, 161, 180, 182, 183, 190, 194, 197, 201, 202, 214, 217, 224, 228, 237, 250, 256, 258, 259, 268, 276, 292, 294, 303, 307, 317, 323, 337, 340, 359, 393, 395, 433, 434, 453, 460, 461, 469, 469, 483, 575, 580, 580, 585, 585, 595, 599, 611, 733, 741, 810, 819], "ζ = 1/2": [67, 67, 75, 75, 123, 123, 135, 135, 162, 162, 176, 176, 188, 188, 196, 196, 202, 202, 213, 213, 220, 220, 241, 241, 258, 258, 263, 263, 287, 287, 298, 298, 314, 314, 330, 330, 357, 357, 381, 381, 439, 439, 457, 457, 465, 465, 475, 475, 578, 578, 582, 582, 590, 590, 604, 604, 742, 742, 816, 816]}}, "density_of_states": {"bin_width_cm-1": 50, "percent_of_modes": [0, 5, 10, 12, 13, 11, 10, 6, 6, 7, 1, 7, 5, 0, 3, 0, 3]}, "mean_frequency_cm-1": 341, "mean_frequency_by_element_cm-1": {"Ca": 211, "Co": 207, "W": 193, "O": 432}, "debye_temperature_of_the_mean_frequency_K": 655, "widest_gap_cm-1": 90, "branch_groups": [{"branches": 48, "range_cm-1": [0, 504], "kinetic_energy_percent": {"O": 51, "Ca": 25, "Co": 12, "W": 12}}, {"branches": 8, "range_cm-1": [529, 634], "kinetic_energy_percent": {"O": 97}}, {"branches": 2, "range_cm-1": [724, 750], "kinetic_energy_percent": {"O": 94}}, {"branches": 2, "range_cm-1": [807, 820], "kinetic_energy_percent": {"O": 99}}], "zero_point_energy_meV_per_atom": 63.5, "vibrational_free_energy_meV_per_atom": {"50 K": 63, "100 K": 62, "200 K": 53, "298 K": 36, "600 K": -52, "1000 K": -225}, "vibrational_entropy_J_per_K_mol_atoms": {"50 K": 1.0, "100 K": 4.6, "200 K": 12.8, "298 K": 19.9, "600 K": 35.1, "1000 K": 47.3}, "isochoric_heat_capacity_J_per_K_mol_atoms": {"50 K": 2.6, "100 K": 8.2, "200 K": 15.8, "298 K": 19.5, "600 K": 23.3, "1000 K": 24.3}, "isochoric_specific_heat_at_298_K_J_per_g_K": 0.466, "mean_on_site_force_constant_N_per_m": {"Ca": 123, "Co": 166, "W": 625, "O": 208}, "rms_displacement_along_one_axis_at_298_K_Å": {"Ca": 0.084, "Co": 0.068, "W": 0.057, "O": 0.082}, "rms_displacement_along_one_axis_at_0_K_Å": {"Ca": 0.048, "Co": 0.04, "W": 0.027, "O": 0.056}, "rms_displacement_by_axis_at_298_K_Å": {"Ca": {"a": 0.084, "b": 0.08, "c": 0.087}, "Co": {"a": 0.069, "b": 0.069, "c": 0.066}, "W": {"a": 0.058, "b": 0.057, "c": 0.057}, "O": {"a": 0.082, "b": 0.081, "c": 0.082}}}, "measured": ["Measured: highest zone-centre phonon 825 cm⁻¹ (powder, Raman)."], "structure": {"cell": {"a": 5.405, "b": 5.592, "c": 9.391, "beta": 124.8}, "sites": [["Ca", "4e", 0.2335, 0.0557, 0.7474], ["Co", "2a", 0, 0, 0], ["W", "2d", 0.5, 0, 0.5], ["O", "4e", 0.1678, 0.1923, 0.455], ["O", "4e", 0.2596, 0.7173, 0.4468], ["O", "4e", 0.3554, 0.0319, 0.2608]], "relaxed_in": "r²SCAN+U (U = 2.3 eV on Co and 3 eV on W)", "starting_structure": "a measured one from the Crystallography Open Database"}, "ground_state": {"method": "r²SCAN+U", "program": "dft", "energy_above_hull_meV_per_atom": 0, "magnetic_order": "antiferromagnetic"}, "notes_on_the_results": {"notes": ["The optical frequencies at Γ are without the shift of the longitudinal modes, which takes none above the highest.", "The zone's boundary is listed only where a wave doubles the cell. The softest mode there has 52% of its kinetic energy on W, 20% on O, 17% on Ca and 11% on Co, and moves the atoms mostly along a.", "The forces are those of its calculated antiferromagnetic order at 0 K."]}, "run_times": {"this_property": ["r²SCAN+U single point, 146 runs (spin-polarised): from 31 s (40 atoms, 32 k-points) to 3.6 min (80 atoms, 16 k-points) on 16 vCPUs (AMD EPYC), summing to 5.0 h.", "PBEsol+U single point, 3 runs (40 atoms, spin-polarised): from 15 s (24 k-points) to 28 s (96 k-points) on 16 vCPUs, summing to 68 s.", "PBEsol+U search for the lowest filling of the orbitals (40 atoms, 9 k-points, spin-polarised, light settings): 9.1 min on 4 vCPUs (AMD EPYC).", "PBEsol+U relaxation (40 atoms, 24 k-points, spin-polarised, 5 steps): 27 s on 16 vCPUs (AMD EPYC).", "PBEsol+U single point with band energies, 2 runs (40 atoms, 96 k-points, spin-polarised): 40 s (bands at 15 k-points) and 71 s (bands at 73 k-points) on 16 vCPUs.", "PBEsol+U DFPT permittivity and Born charges with their ground state (40 atoms, 32 k-points, 128-point k-mesh for the field's response in a reduced basis, spin-polarised): 14 min on 16 vCPUs (AMD EPYC).", "phonopy, phonon spectrum and thermal properties from given force constants (20 atoms): 7 s on 4 vCPUs (AMD EPYC).", "phonopy, phonon density of states from given force constants (20 atoms): 3 s on 4 vCPUs (AMD EPYC).", "phonopy, phonon dispersion from given force constants (20 atoms): 2 s on 4 vCPUs (AMD EPYC).", "Together these used 86 vCPU-hours."]}}